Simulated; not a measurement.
{"material": "amorphous Be₀.₉Ti₀.₁O₁.₁ on 4H-SiC", "family": "amorphous insulators on GaN and silicon carbide", "design": {"channel": "4H-SiC", "host": "Be", "guest": "Ti", "share": 0.1, "nitrogen": 0}, "what": "one periodic stack of amorphous Be₀.₉Ti₀.₁O₁.₁ and 4H-SiC(0001), with two interfaces", "formula": "Be57Ti6C120H24O81Si120", "method": "Quenched from the melt with the learned potential PET-MAD, and partly relaxed in r²SCAN with the channel's inner planes held. The barriers use this stack's line-up, HSE06 edges for the channel, and dielectric-dependent PBE0 edges for the vibrating glass. The channel is two mirrored halves, whose backs are capped with hydrogen and face each other across a gap.", "check_against_measurements": {"summary": "Barriers for holes were compared with 18 photoemission values from three groups, mostly of simple oxides on GaN. A change of insulator within one group's values was 0.63 eV off, against 1.03 eV for predicting no change, but among the metal oxides alone it was hardly better than predicting no change. Barriers for electrons failed the same check (1.6 eV off, no better than no change), and oxynitrides, the interface's own dipole and the other properties are unchecked.", "properties": {"barrier for holes": {"bar": "missed, with an error in a change of 0.63 eV, where 0.5 was allowed and predicting no change gives 1.03", "least_change_taken_as_resolved": "0.65 eV"}}, "failed": {"barrier for electrons": "an error in a change of 1.63 eV, against a bar of 0.50 and 1.60 for predicting no change"}}, "known_limit": "Against 12 measured cases on GaN and SiC, ten of this method's conduction edges were within about 0.8 eV, as often high as low. MgO's was about 3 eV too low, and that of an oxide of Al and Ti 1.5 eV too high. So a change in the barrier for electrons between insulators was no better than predicting none.", "caveats": ["By our own rule, a cell is partly crystallised if its cations' strongest Bragg peak is over half a perfect crystal's. Glassy ones have 0.15 to 0.4 of it, and some lie between.", "The hybrid's gaps of these glasses can miss those of real films by about 2 eV either way. Silica's is 9.9 eV against a measured 8.9 (Afanas'ev and Stesmans, 2000), and MgO's barriers on GaN are 2.3 eV for holes and 0.1 for electrons, against a measured 1.2 and 2.8 (Supardan and colleagues, 2019)."], "quench_ps": 14.4, "partly_crystallised": false, "strongest_bragg_peak_of_the_cations": 0.298, "barriers_ev": {"electrons": 0.961, "holes": 2.586}, "r2scan_gap_at_one_k_point_ev": 2.514, "largest_force_left_ev_angstrom": 0.094, "structure_from_learned_potential": {"lattice_angstrom": [[9.228, 5.328, 0.0], [-9.228, 5.328, 0.0], [0.0, 0.0, 43.693]], "sites_fractional": [["Si", 0.9962, 0.4932, 0.6284], ["Si", 0.1659, 0.8315, 0.6272], ["Si", 0.9995, 0.005, 0.6268], ["Si", 0.1719, 0.3343, 0.6269], ["Si", 0.3375, 0.6737, 0.628], ["Si", 0.3268, 0.1646, 0.6265], ["Si", 0.5, 0.507, 0.6273], ["Si", 0.6703, 0.8403, 0.626], ["Si", 0.4939, 0.9987, 0.6275], ["Si", 0.6571, 0.3276, 0.6277], ["Si", 0.8351, 0.6657, 0.6284], ["Si", 0.8348, 0.1679, 0.6262], ["C", 0.1651, 0.6639, 0.614], ["C", 0.3299, 0.9991, 0.6122], ["C", 0.1653, 0.1669, 0.6116], ["C", 0.3335, 0.5052, 0.6129], ["C", 0.5011, 0.8367, 0.6124], ["C", 0.4952, 0.335, 0.6132], ["C", 0.6702, 0.6701, 0.6137], ["C", 0.8345, 0.0026, 0.6117], ["C", 0.6642, 0.1647, 0.6133], ["C", 0.8294, 0.4963, 0.614], ["C", 0.9997, 0.8345, 0.6141], ["C", 0.0027, 0.3327, 0.6127], ["Si", 0.1664, 0.6657, 0.5701], ["Si", 0.3326, 0.9997, 0.5694], ["Si", 0.1664, 0.1666, 0.5691], ["Si", 0.333, 0.5011, 0.5697], ["Si", 0.5, 0.8341, 0.5694], ["Si", 0.4991, 0.3338, 0.5698], ["Si", 0.6675, 0.667, 0.5699], ["Si", 0.8336, 0.0005, 0.569], ["Si", 0.666, 0.1661, 0.5698], ["Si", 0.8323, 0.4991, 0.5702], ["Si", 1.0, 0.8335, 0.57], ["Si", 0.0008, 0.3334, 0.5696], ["C", 0.1667, 0.5, 0.5553], ["C", 0.3333, 0.8333, 0.5553], ["C", 0.1667, 1.0, 0.5553], ["C", 0.3333, 0.3333, 0.5553], ["C", 0.5, 0.6667, 0.5553], ["C", 0.5, 0.1667, 0.5553], ["C", 0.6667, 0.5, 0.5553], ["C", 0.8333, 0.8333, 0.5553], ["C", 0.6667, 1.0, 0.5553], ["C", 0.8333, 0.3333, 0.5553], ["C", 0.0, 0.6667, 0.5553], ["C", 0.0, 0.1667, 0.5553], ["Si", 0.1667, 0.5, 0.5119], ["Si", 0.3333, 0.8333, 0.5119], ["Si", 0.1667, 1.0, 0.5119], ["Si", 0.3333, 0.3333, 0.5119], ["Si", 0.5, 0.6667, 0.5119], ["Si", 0.5, 0.1667, 0.5119], ["Si", 0.6667, 0.5, 0.5119], ["Si", 0.8333, 0.8333, 0.5119], ["Si", 0.6667, 1.0, 0.5119], ["Si", 0.8333, 0.3333, 0.5119], ["Si", 0.0, 0.6667, 0.5119], ["Si", 0.0, 0.1667, 0.5119], ["C", 0.1667, 0.6667, 0.4975], ["C", 0.3333, 0.0, 0.4975], ["C", 0.1667, 0.1667, 0.4975], ["C", 0.3333, 0.5, 0.4975], ["C", 0.5, 0.8333, 0.4975], ["C", 0.5, 0.3333, 0.4975], ["C", 0.6667, 0.6667, 0.4975], ["C", 0.8333, 0.0, 0.4975], ["C", 0.6667, 0.1667, 0.4975], ["C", 0.8333, 0.5, 0.4975], ["C", 0.0, 0.8333, 0.4975], ["C", 0.0, 0.3333, 0.4975], ["Si", 0.1667, 0.6667, 0.4543], ["Si", 0.3333, 0.0, 0.4543], ["Si", 0.1667, 0.1667, 0.4543], ["Si", 0.3333, 0.5, 0.4543], ["Si", 0.5, 0.8333, 0.4543], ["Si", 0.5, 0.3333, 0.4543], ["Si", 0.6667, 0.6667, 0.4543], ["Si", 0.8333, 0.0, 0.4543], ["Si", 0.6667, 0.1667, 0.4543], ["Si", 0.8333, 0.5, 0.4543], ["Si", 0.0, 0.8333, 0.4543], ["Si", 0.0, 0.3333, 0.4543], ["C", 1.0, 0.5, 0.44], ["C", 0.1667, 0.8333, 0.44], ["C", 0.0, 0.0, 0.44], ["C", 0.1667, 0.3333, 0.44], ["C", 0.3333, 0.6667, 0.44], ["C", 0.3333, 0.1667, 0.44], ["C", 0.5, 0.5, 0.44], ["C", 0.6667, 0.8333, 0.44], ["C", 0.5, 1.0, 0.44], ["C", 0.6667, 0.3333, 0.44], ["C", 0.8333, 0.6667, 0.44], ["C", 0.8333, 0.1667, 0.44], ["Si", 1.0, 0.5, 0.3967], ["Si", 0.1667, 0.8333, 0.3967], ["Si", 0.0, 0.0, 0.3967], ["Si", 0.1667, 0.3333, 0.3967], ["Si", 0.3333, 0.6667, 0.3967], ["Si", 0.3333, 0.1667, 0.3967], ["Si", 0.5, 0.5, 0.3967], ["Si", 0.6667, 0.8333, 0.3967], ["Si", 0.5, 1.0, 0.3967], ["Si", 0.6667, 0.3333, 0.3967], ["Si", 0.8333, 0.6667, 0.3967], ["Si", 0.8333, 0.1667, 0.3967], ["C", 0.1667, 0.6667, 0.3823], ["C", 0.3333, 0.0, 0.3823], ["C", 0.1667, 0.1667, 0.3823], ["C", 0.3333, 0.5, 0.3823], ["C", 0.5, 0.8333, 0.3823], ["C", 0.5, 0.3333, 0.3823], ["C", 0.6667, 0.6667, 0.3823], ["C", 0.8333, 0.0, 0.3823], ["C", 0.6667, 0.1667, 0.3823], ["C", 0.8333, 0.5, 0.3823], ["C", 0.0, 0.8333, 0.3823], ["C", 0.0, 0.3333, 0.3823], ["H", 0.1667, 0.6667, 0.3578], ["H", 0.3333, 0.0, 0.3578], ["H", 0.1667, 0.1667, 0.3578], ["H", 0.3333, 0.5, 0.3578], ["H", 0.5, 0.8333, 0.3578], ["H", 0.5, 0.3333, 0.3578], ["H", 0.6667, 0.6667, 0.3578], ["H", 0.8333, 0.0, 0.3578], ["H", 0.6667, 0.1667, 0.3578], ["H", 0.8333, 0.5, 0.3578], ["H", 0.0, 0.8333, 0.3578], ["H", 0.0, 0.3333, 0.3578], ["Si", 0.0042, 0.5042, 0.9981], ["Si", 0.1676, 0.8365, 0.0008], ["Si", 0.9922, 0.9999, 0.0001], ["Si", 0.1674, 0.3322, 0.9991], ["Si", 0.3335, 0.6686, 0.9988], ["Si", 0.3344, 0.1686, 0.0015], ["Si", 0.5058, 0.5, 0.9987], ["Si", 0.6616, 0.8379, 0.0005], ["Si", 0.4961, 0.9976, 0.0008], ["Si", 0.6668, 0.3311, 0.0013], ["Si", 0.8309, 0.6704, 0.0009], ["Si", 0.8313, 0.1675, 0.0011], ["C", 0.1675, 0.669, 0.0141], ["C", 0.3331, 0.0023, 0.0154], ["C", 0.1644, 0.1638, 0.014], ["C", 0.3365, 0.5008, 0.0125], ["C", 0.4966, 0.8334, 0.0153], ["C", 0.5009, 0.3343, 0.0148], ["C", 0.6641, 0.6696, 0.0141], ["C", 0.83, 0.0014, 0.0154], ["C", 0.6643, 0.1652, 0.0151], ["C", 0.8335, 0.5019, 0.0131], ["C", 0.9988, 0.8349, 0.0141], ["C", 0.0002, 0.3349, 0.0136], ["Si", 0.1669, 0.6669, 0.0573], ["Si", 0.3334, 0.0002, 0.0582], ["Si", 0.166, 0.1659, 0.0575], ["Si", 0.3343, 0.5004, 0.0567], ["Si", 0.4992, 0.8332, 0.0579], ["Si", 0.5, 0.3337, 0.058], ["Si", 0.6655, 0.667, 0.0576], ["Si", 0.8328, 0.0003, 0.0581], ["Si", 0.6661, 0.1661, 0.0581], ["Si", 0.8338, 0.5005, 0.0572], ["Si", 0.9999, 0.8337, 0.0577], ["Si", 0.0004, 0.334, 0.0571], ["C", 0.1667, 0.5, 0.0719], ["C", 0.3333, 0.8333, 0.0719], ["C", 0.1667, 1.0, 0.0719], ["C", 0.3333, 0.3333, 0.0719], ["C", 0.5, 0.6667, 0.0719], ["C", 0.5, 0.1667, 0.0719], ["C", 0.6667, 0.5, 0.0719], ["C", 0.8333, 0.8333, 0.0719], ["C", 0.6667, 1.0, 0.0719], ["C", 0.8333, 0.3333, 0.0719], ["C", 0.0, 0.6667, 0.0719], ["C", 0.0, 0.1667, 0.0719], ["Si", 0.1667, 0.5, 0.1153], ["Si", 0.3333, 0.8333, 0.1153], ["Si", 0.1667, 1.0, 0.1153], ["Si", 0.3333, 0.3333, 0.1153], ["Si", 0.5, 0.6667, 0.1153], ["Si", 0.5, 0.1667, 0.1153], ["Si", 0.6667, 0.5, 0.1153], ["Si", 0.8333, 0.8333, 0.1153], ["Si", 0.6667, 1.0, 0.1153], ["Si", 0.8333, 0.3333, 0.1153], ["Si", 0.0, 0.6667, 0.1153], ["Si", 0.0, 0.1667, 0.1153], ["C", 0.1667, 0.6667, 0.1297], ["C", 0.3333, 0.0, 0.1297], ["C", 0.1667, 0.1667, 0.1297], ["C", 0.3333, 0.5, 0.1297], ["C", 0.5, 0.8333, 0.1297], ["C", 0.5, 0.3333, 0.1297], ["C", 0.6667, 0.6667, 0.1297], ["C", 0.8333, 0.0, 0.1297], ["C", 0.6667, 0.1667, 0.1297], ["C", 0.8333, 0.5, 0.1297], ["C", 0.0, 0.8333, 0.1297], ["C", 0.0, 0.3333, 0.1297], ["Si", 0.1667, 0.6667, 0.1729], ["Si", 0.3333, 0.0, 0.1729], ["Si", 0.1667, 0.1667, 0.1729], ["Si", 0.3333, 0.5, 0.1729], ["Si", 0.5, 0.8333, 0.1729], ["Si", 0.5, 0.3333, 0.1729], ["Si", 0.6667, 0.6667, 0.1729], ["Si", 0.8333, 0.0, 0.1729], ["Si", 0.6667, 0.1667, 0.1729], ["Si", 0.8333, 0.5, 0.1729], ["Si", 0.0, 0.8333, 0.1729], ["Si", 0.0, 0.3333, 0.1729], ["C", 1.0, 0.5, 0.1872], ["C", 0.1667, 0.8333, 0.1872], ["C", 0.0, 0.0, 0.1872], ["C", 0.1667, 0.3333, 0.1872], ["C", 0.3333, 0.6667, 0.1872], ["C", 0.3333, 0.1667, 0.1872], ["C", 0.5, 0.5, 0.1872], ["C", 0.6667, 0.8333, 0.1872], ["C", 0.5, 1.0, 0.1872], ["C", 0.6667, 0.3333, 0.1872], ["C", 0.8333, 0.6667, 0.1872], ["C", 0.8333, 0.1667, 0.1872], ["Si", 1.0, 0.5, 0.2305], ["Si", 0.1667, 0.8333, 0.2305], ["Si", 0.0, 0.0, 0.2305], ["Si", 0.1667, 0.3333, 0.2305], ["Si", 0.3333, 0.6667, 0.2305], ["Si", 0.3333, 0.1667, 0.2305], ["Si", 0.5, 0.5, 0.2305], ["Si", 0.6667, 0.8333, 0.2305], ["Si", 0.5, 1.0, 0.2305], ["Si", 0.6667, 0.3333, 0.2305], ["Si", 0.8333, 0.6667, 0.2305], ["Si", 0.8333, 0.1667, 0.2305], ["C", 0.1667, 0.6667, 0.2449], ["C", 0.3333, 0.0, 0.2449], ["C", 0.1667, 0.1667, 0.2449], ["C", 0.3333, 0.5, 0.2449], ["C", 0.5, 0.8333, 0.2449], ["C", 0.5, 0.3333, 0.2449], ["C", 0.6667, 0.6667, 0.2449], ["C", 0.8333, 0.0, 0.2449], ["C", 0.6667, 0.1667, 0.2449], ["C", 0.8333, 0.5, 0.2449], ["C", 0.0, 0.8333, 0.2449], ["C", 0.0, 0.3333, 0.2449], ["H", 0.1667, 0.6667, 0.2694], ["H", 0.3333, 0.0, 0.2694], ["H", 0.1667, 0.1667, 0.2694], ["H", 0.3333, 0.5, 0.2694], ["H", 0.5, 0.8333, 0.2694], ["H", 0.5, 0.3333, 0.2694], ["H", 0.6667, 0.6667, 0.2694], ["H", 0.8333, 0.0, 0.2694], ["H", 0.6667, 0.1667, 0.2694], ["H", 0.8333, 0.5, 0.2694], ["H", 0.0, 0.8333, 0.2694], ["H", 0.0, 0.3333, 0.2694], ["Ti", 0.1573, 0.6891, 0.8718], ["Be", 0.6146, 0.6746, 0.7827], ["Be", 0.7478, 0.2454, 0.9463], ["Be", 0.1565, 0.1588, 0.6792], ["O", 0.5267, 0.3208, 0.9118], ["O", 0.2236, 0.9881, 0.7499], ["Be", 0.6396, 0.8957, 0.8941], ["Be", 0.0457, 0.3842, 0.8876], ["Be", 0.2068, 0.4998, 0.841], ["O", 0.8521, 0.6661, 0.6664], ["O", 0.5055, 0.9168, 0.8226], ["Ti", 0.725, 0.8404, 0.8287], ["O", 0.6197, 0.2258, 0.8219], ["Ti", 0.4297, 0.1474, 0.7492], ["Be", 0.6584, 0.3072, 0.8964], ["Be", 0.327, 0.8338, 0.6816], ["Be", 0.6189, 0.4848, 0.886], ["O", 0.7479, 0.2511, 0.9122], ["O", 0.4739, 0.9818, 0.9629], ["Be", 0.2662, 0.1466, 0.9317], ["Be", 0.9277, 0.8431, 0.9473], ["O", 0.3674, 0.7092, 0.6658], ["Be", 0.3862, 0.3009, 0.8908], ["O", 0.3441, 0.4584, 0.7154], ["O", 0.8108, 0.5836, 0.7588], ["O", 0.2801, 0.0158, 0.9186], ["O", 0.3605, 0.1735, 0.9628], ["O", 0.7778, 0.9999, 0.9123], ["Be", 0.5277, 0.7495, 0.6806], ["Be", 0.229, 0.0797, 0.8356], ["O", 0.4649, 0.4695, 0.8726], ["Be", 0.6465, 0.2361, 0.7848], ["Be", 0.4229, 0.9547, 0.798], ["Be", 0.3355, 0.7744, 0.7484], ["O", 0.5147, 0.6811, 0.8098], ["Be", 0.6886, 0.5985, 0.9423], ["Be", 0.7183, 0.3844, 0.8357], ["O", 0.0312, 0.7502, 0.7174], ["O", 0.9853, 0.2754, 0.743], ["O", 0.1638, 0.8122, 0.6651], ["O", 0.6595, 0.3136, 0.9633], ["O", 0.1382, 0.4406, 0.9162], ["O", 0.3712, 0.6571, 0.7562], ["O", 0.6888, 0.4057, 0.8685], ["Be", 0.8766, 0.3182, 0.6807], ["O", 0.7911, 0.0313, 0.8333], ["O", 0.6224, 0.0404, 0.8746], ["Be", 0.169, 0.666, 0.7974], ["O", 0.9768, 0.4657, 0.665], ["O", 0.7901, 0.7417, 0.7174], ["O", 0.6528, 0.4667, 0.7106], ["Be", 0.4554, 0.204, 0.8254], ["Be", 0.012, 0.7314, 0.6829], ["Be", 0.1983, 0.9182, 0.786], ["Be", 0.8653, 0.504, 0.7788], ["O", 0.5721, 0.3258, 0.7671], ["O", 0.1455, 0.1663, 0.715], ["Be", 0.1896, 0.3423, 0.9296], ["O", 0.8229, 0.6912, 0.9634], ["Be", 0.5252, 0.3278, 0.948], ["Be", 0.4517, 0.6021, 0.7339], ["O", 0.2554, 0.258, 0.9128], ["Be", 0.8404, 0.024, 0.6791], ["O", 0.0282, 0.8411, 0.7941], ["Be", 0.9327, 0.9028, 0.7806], ["O", 0.6787, 0.8622, 0.6634], ["O", 0.1846, 0.8673, 0.9636], ["O", 0.7888, 0.307, 0.709], ["O", 0.722, 0.6131, 0.9079], ["Ti", 0.9497, 0.7034, 0.8279], ["O", 0.4907, 0.8389, 0.9119], ["Be", 0.8869, 0.7079, 0.8969], ["O", 0.5362, 0.5393, 0.7623], ["Ti", 0.0148, 0.1853, 0.8427], ["O", 0.9834, 0.2715, 0.8097], ["O", 0.176, 0.3172, 0.9634], ["O", 0.6179, 0.2895, 0.6639], ["O", 0.4575, 0.9922, 0.6649], ["Be", 0.2723, 0.3102, 0.7288], ["O", 0.3113, 0.8336, 0.7177], ["O", 0.9993, 0.0324, 0.6641], ["O", 0.8261, 0.5156, 0.8156], ["O", 0.3435, 0.6844, 0.9617], ["Be", 0.1366, 0.5652, 0.9358], ["O", 0.1349, 0.7219, 0.8284], ["O", 0.0355, 0.5638, 0.7761], ["O", 0.9423, 0.2239, 0.878], ["Be", 0.4582, 0.142, 0.6765], ["O", 0.3125, 0.1507, 0.6643], ["Be", 0.7823, 0.1359, 0.8947], ["O", 0.9761, 0.6841, 0.8712], ["Be", 0.314, 0.0275, 0.8836], ["O", 0.2017, 0.3268, 0.6641], ["Be", 0.1839, 0.8541, 0.7277], ["Be", 0.4649, 0.7656, 0.8363], ["Be", 0.4803, 0.8265, 0.947], ["Be", 0.725, 0.8393, 0.7179], ["Ti", 0.0297, 0.3868, 0.7785], ["Be", 0.157, 0.0952, 0.7479], ["Be", 0.3409, 0.9988, 0.9513], ["O", 0.5561, 0.7424, 0.714], ["Be", 0.4624, 0.6205, 0.8712], ["Be", 0.454, 0.3727, 0.7795], ["O", 0.3497, 0.1643, 0.863], ["O", 0.0045, 0.0394, 0.7617], ["Be", 0.4658, 0.9257, 0.8871], ["O", 0.0772, 0.495, 0.8617], ["O", 0.0805, 0.0619, 0.8381], ["O", 0.6517, 0.8572, 0.963], ["O", 0.9926, 0.8264, 0.9187], ["Be", 0.6399, 0.0474, 0.8388], ["O", 0.3403, 0.6437, 0.8568], ["O", 0.598, 0.7776, 0.8646], ["Be", 0.9628, 0.1101, 0.7344], ["O", 0.8275, 0.008, 0.7141], ["Be", 0.3469, 0.4464, 0.6812], ["O", 0.3166, 0.0461, 0.8105], ["O", 0.4366, 0.3409, 0.8156], ["O", 0.4917, 0.1781, 0.7113], ["O", 0.017, 0.5139, 0.9616], ["O", 0.7634, 0.8131, 0.7867], ["O", 0.3146, 0.2548, 0.7581], ["Be", 0.8877, 0.6992, 0.7348], ["Be", 0.7287, 0.6127, 0.6947], ["O", 0.5236, 0.0726, 0.7718], ["O", 0.5438, 0.4862, 0.961], ["Be", 0.791, 0.0026, 0.9469], ["Be", 0.8419, 0.2857, 0.7387], ["O", 0.8444, 0.1688, 0.664], ["O", 0.1541, 0.6976, 0.9148], ["O", 0.2113, 0.3521, 0.8455], ["O", 0.2832, 0.8194, 0.7801], ["Be", 0.3689, 0.3819, 0.8418], ["Be", 0.6519, 0.4886, 0.7467], ["Be", 0.6559, 0.3293, 0.7004], ["O", 0.219, 0.5394, 0.8042], ["Be", 0.1341, 0.8255, 0.9275], ["O", 0.8367, 0.7791, 0.8441], ["O", 0.4949, 0.5323, 0.6642], ["O", 0.3219, 0.8963, 0.8729], ["Be", 0.3709, 0.6192, 0.7894], ["O", 0.9553, 0.9847, 0.9628], ["O", 0.8102, 0.1551, 0.9633], ["O", 0.8125, 0.3264, 0.7718]]}, "structure_after_r2scan": {"lattice_angstrom": [[9.228, 5.328, 0.0], [-9.228, 5.328, 0.0], [0.0, 0.0, 43.693]], "sites_fractional": [["Si", 0.9964, 0.4921, 0.6284], ["Si", 0.1671, 0.8311, 0.6272], ["Si", 0.0002, 0.004, 0.6266], ["Si", 0.1719, 0.3332, 0.6267], ["Si", 0.3373, 0.6724, 0.6278], ["Si", 0.328, 0.1639, 0.6265], ["Si", 0.5002, 0.5081, 0.6272], ["Si", 0.6715, 0.8393, 0.6258], ["Si", 0.4954, 0.9981, 0.6273], ["Si", 0.6585, 0.3273, 0.6276], ["Si", 0.8366, 0.6653, 0.6283], ["Si", 0.8351, 0.167, 0.6261], ["C", 0.1652, 0.6633, 0.6139], ["C", 0.3312, 0.9989, 0.6122], ["C", 0.1661, 0.1662, 0.6116], ["C", 0.3332, 0.504, 0.6127], ["C", 0.5019, 0.8357, 0.6124], ["C", 0.4962, 0.3357, 0.6136], ["C", 0.6712, 0.6693, 0.6136], ["C", 0.8351, 0.002, 0.6116], ["C", 0.6652, 0.1646, 0.6131], ["C", 0.8301, 0.4961, 0.6139], ["C", 0.0008, 0.8342, 0.614], ["C", 0.0032, 0.332, 0.6127], ["Si", 0.1664, 0.6654, 0.5702], ["Si", 0.3326, 0.9995, 0.5694], ["Si", 0.1665, 0.1664, 0.5691], ["Si", 0.3328, 0.5008, 0.5696], ["Si", 0.5002, 0.834, 0.5695], ["Si", 0.4992, 0.334, 0.57], ["Si", 0.6678, 0.6667, 0.5699], ["Si", 0.8337, 0.0005, 0.569], ["Si", 0.6662, 0.1659, 0.5698], ["Si", 0.8323, 0.499, 0.5702], ["Si", 0.0002, 0.8335, 0.5701], ["Si", 0.001, 0.3333, 0.5697], ["C", 0.1667, 0.5, 0.5553], ["C", 0.3333, 0.8333, 0.5553], ["C", 0.1667, 1.0, 0.5553], ["C", 0.3333, 0.3333, 0.5553], ["C", 0.5, 0.6667, 0.5553], ["C", 0.5, 0.1667, 0.5553], ["C", 0.6667, 0.5, 0.5553], ["C", 0.8333, 0.8333, 0.5553], ["C", 0.6667, 1.0, 0.5553], ["C", 0.8333, 0.3333, 0.5553], ["C", 0.0, 0.6667, 0.5553], ["C", 0.0, 0.1667, 0.5553], ["Si", 0.1667, 0.5, 0.5119], ["Si", 0.3333, 0.8333, 0.5119], ["Si", 0.1667, 1.0, 0.5119], ["Si", 0.3333, 0.3333, 0.5119], ["Si", 0.5, 0.6667, 0.5119], ["Si", 0.5, 0.1667, 0.5119], ["Si", 0.6667, 0.5, 0.5119], ["Si", 0.8333, 0.8333, 0.5119], ["Si", 0.6667, 1.0, 0.5119], ["Si", 0.8333, 0.3333, 0.5119], ["Si", 0.0, 0.6667, 0.5119], ["Si", 0.0, 0.1667, 0.5119], ["C", 0.1667, 0.6667, 0.4975], ["C", 0.3333, 0.0, 0.4975], ["C", 0.1667, 0.1667, 0.4975], ["C", 0.3333, 0.5, 0.4975], ["C", 0.5, 0.8333, 0.4975], ["C", 0.5, 0.3333, 0.4975], ["C", 0.6667, 0.6667, 0.4975], ["C", 0.8333, 0.0, 0.4975], ["C", 0.6667, 0.1667, 0.4975], ["C", 0.8333, 0.5, 0.4975], ["C", 0.0, 0.8333, 0.4975], ["C", 0.0, 0.3333, 0.4975], ["Si", 0.1667, 0.6667, 0.4543], ["Si", 0.3333, 0.0, 0.4543], ["Si", 0.1667, 0.1667, 0.4543], ["Si", 0.3333, 0.5, 0.4543], ["Si", 0.5, 0.8333, 0.4543], ["Si", 0.5, 0.3333, 0.4543], ["Si", 0.6667, 0.6667, 0.4543], ["Si", 0.8333, 0.0, 0.4543], ["Si", 0.6667, 0.1667, 0.4543], ["Si", 0.8333, 0.5, 0.4543], ["Si", 0.0, 0.8333, 0.4543], ["Si", 0.0, 0.3333, 0.4543], ["C", 1.0, 0.5, 0.44], ["C", 0.1667, 0.8333, 0.44], ["C", 0.0, 0.0, 0.44], ["C", 0.1667, 0.3333, 0.44], ["C", 0.3333, 0.6667, 0.44], ["C", 0.3333, 0.1667, 0.44], ["C", 0.5, 0.5, 0.44], ["C", 0.6667, 0.8333, 0.44], ["C", 0.5, 1.0, 0.44], ["C", 0.6667, 0.3333, 0.44], ["C", 0.8333, 0.6667, 0.44], ["C", 0.8333, 0.1667, 0.44], ["Si", 1.0, 0.5, 0.3967], ["Si", 0.1667, 0.8333, 0.3967], ["Si", 0.0, 0.0, 0.3967], ["Si", 0.1667, 0.3333, 0.3967], ["Si", 0.3333, 0.6667, 0.3967], ["Si", 0.3333, 0.1667, 0.3967], ["Si", 0.5, 0.5, 0.3967], ["Si", 0.6667, 0.8333, 0.3967], ["Si", 0.5, 1.0, 0.3967], ["Si", 0.6667, 0.3333, 0.3967], ["Si", 0.8333, 0.6667, 0.3967], ["Si", 0.8333, 0.1667, 0.3967], ["C", 0.1667, 0.6667, 0.3823], ["C", 0.3333, 0.0, 0.3823], ["C", 0.1667, 0.1667, 0.3823], ["C", 0.3333, 0.5, 0.3823], ["C", 0.5, 0.8333, 0.3823], ["C", 0.5, 0.3333, 0.3823], ["C", 0.6667, 0.6667, 0.3823], ["C", 0.8333, 0.0, 0.3823], ["C", 0.6667, 0.1667, 0.3823], ["C", 0.8333, 0.5, 0.3823], ["C", 0.0, 0.8333, 0.3823], ["C", 0.0, 0.3333, 0.3823], ["H", 0.1667, 0.6667, 0.3578], ["H", 0.3333, 0.0, 0.3578], ["H", 0.1667, 0.1667, 0.3578], ["H", 0.3333, 0.5, 0.3578], ["H", 0.5, 0.8333, 0.3578], ["H", 0.5, 0.3333, 0.3578], ["H", 0.6667, 0.6667, 0.3578], ["H", 0.8333, 0.0, 0.3578], ["H", 0.6667, 0.1667, 0.3578], ["H", 0.8333, 0.5, 0.3578], ["H", 0.0, 0.8333, 0.3578], ["H", 0.0, 0.3333, 0.3578], ["Si", 0.0057, 0.5028, 0.9981], ["Si", 0.168, 0.8352, 0.0008], ["Si", 0.9928, 0.9984, 0.0002], ["Si", 0.1681, 0.3306, 0.9991], ["Si", 0.334, 0.6668, 0.9988], ["Si", 0.335, 0.1672, 0.0014], ["Si", 0.5068, 0.4984, 0.9985], ["Si", 0.6624, 0.836, 0.0006], ["Si", 0.4971, 0.9962, 0.0008], ["Si", 0.6683, 0.3299, 0.0012], ["Si", 0.832, 0.6689, 0.0008], ["Si", 0.8326, 0.1663, 0.0012], ["C", 0.1683, 0.6682, 0.0141], ["C", 0.3339, 0.0012, 0.0153], ["C", 0.165, 0.1626, 0.0139], ["C", 0.3371, 0.4994, 0.0125], ["C", 0.4973, 0.8319, 0.0153], ["C", 0.5019, 0.3329, 0.0147], ["C", 0.6652, 0.6681, 0.014], ["C", 0.8308, 0.0001, 0.0154], ["C", 0.6652, 0.1639, 0.015], ["C", 0.8347, 0.5008, 0.013], ["C", 0.9996, 0.8337, 0.0142], ["C", 0.0013, 0.3337, 0.0137], ["Si", 0.1671, 0.6668, 0.0572], ["Si", 0.3335, 0.0, 0.0581], ["Si", 0.166, 0.1654, 0.0574], ["Si", 0.3345, 0.5002, 0.0566], ["Si", 0.4992, 0.8329, 0.0579], ["Si", 0.5001, 0.3334, 0.0578], ["Si", 0.6655, 0.6667, 0.0575], ["Si", 0.8328, 0.0001, 0.058], ["Si", 0.6661, 0.1657, 0.058], ["Si", 0.834, 0.5002, 0.0571], ["Si", 0.0, 0.8334, 0.0576], ["Si", 0.0005, 0.3336, 0.0571], ["C", 0.1667, 0.5, 0.0719], ["C", 0.3333, 0.8333, 0.0719], ["C", 0.1667, 1.0, 0.0719], ["C", 0.3333, 0.3333, 0.0719], ["C", 0.5, 0.6667, 0.0719], ["C", 0.5, 0.1667, 0.0719], ["C", 0.6667, 0.5, 0.0719], ["C", 0.8333, 0.8333, 0.0719], ["C", 0.6667, 1.0, 0.0719], ["C", 0.8333, 0.3333, 0.0719], ["C", 0.0, 0.6667, 0.0719], ["C", 0.0, 0.1667, 0.0719], ["Si", 0.1667, 0.5, 0.1153], ["Si", 0.3333, 0.8333, 0.1153], ["Si", 0.1667, 1.0, 0.1153], ["Si", 0.3333, 0.3333, 0.1153], ["Si", 0.5, 0.6667, 0.1153], ["Si", 0.5, 0.1667, 0.1153], ["Si", 0.6667, 0.5, 0.1153], ["Si", 0.8333, 0.8333, 0.1153], ["Si", 0.6667, 1.0, 0.1153], ["Si", 0.8333, 0.3333, 0.1153], ["Si", 0.0, 0.6667, 0.1153], ["Si", 0.0, 0.1667, 0.1153], ["C", 0.1667, 0.6667, 0.1297], ["C", 0.3333, 0.0, 0.1297], ["C", 0.1667, 0.1667, 0.1297], ["C", 0.3333, 0.5, 0.1297], ["C", 0.5, 0.8333, 0.1297], ["C", 0.5, 0.3333, 0.1297], ["C", 0.6667, 0.6667, 0.1297], ["C", 0.8333, 0.0, 0.1297], ["C", 0.6667, 0.1667, 0.1297], ["C", 0.8333, 0.5, 0.1297], ["C", 0.0, 0.8333, 0.1297], ["C", 0.0, 0.3333, 0.1297], ["Si", 0.1667, 0.6667, 0.1729], ["Si", 0.3333, 0.0, 0.1729], ["Si", 0.1667, 0.1667, 0.1729], ["Si", 0.3333, 0.5, 0.1729], ["Si", 0.5, 0.8333, 0.1729], ["Si", 0.5, 0.3333, 0.1729], ["Si", 0.6667, 0.6667, 0.1729], ["Si", 0.8333, 0.0, 0.1729], ["Si", 0.6667, 0.1667, 0.1729], ["Si", 0.8333, 0.5, 0.1729], ["Si", 0.0, 0.8333, 0.1729], ["Si", 0.0, 0.3333, 0.1729], ["C", 1.0, 0.5, 0.1872], ["C", 0.1667, 0.8333, 0.1872], ["C", 0.0, 0.0, 0.1872], ["C", 0.1667, 0.3333, 0.1872], ["C", 0.3333, 0.6667, 0.1872], ["C", 0.3333, 0.1667, 0.1872], ["C", 0.5, 0.5, 0.1872], ["C", 0.6667, 0.8333, 0.1872], ["C", 0.5, 1.0, 0.1872], ["C", 0.6667, 0.3333, 0.1872], ["C", 0.8333, 0.6667, 0.1872], ["C", 0.8333, 0.1667, 0.1872], ["Si", 1.0, 0.5, 0.2305], ["Si", 0.1667, 0.8333, 0.2305], ["Si", 0.0, 0.0, 0.2305], ["Si", 0.1667, 0.3333, 0.2305], ["Si", 0.3333, 0.6667, 0.2305], ["Si", 0.3333, 0.1667, 0.2305], ["Si", 0.5, 0.5, 0.2305], ["Si", 0.6667, 0.8333, 0.2305], ["Si", 0.5, 1.0, 0.2305], ["Si", 0.6667, 0.3333, 0.2305], ["Si", 0.8333, 0.6667, 0.2305], ["Si", 0.8333, 0.1667, 0.2305], ["C", 0.1667, 0.6667, 0.2449], ["C", 0.3333, 0.0, 0.2449], ["C", 0.1667, 0.1667, 0.2449], ["C", 0.3333, 0.5, 0.2449], ["C", 0.5, 0.8333, 0.2449], ["C", 0.5, 0.3333, 0.2449], ["C", 0.6667, 0.6667, 0.2449], ["C", 0.8333, 0.0, 0.2449], ["C", 0.6667, 0.1667, 0.2449], ["C", 0.8333, 0.5, 0.2449], ["C", 0.0, 0.8333, 0.2449], ["C", 0.0, 0.3333, 0.2449], ["H", 0.1667, 0.6667, 0.2694], ["H", 0.3333, 0.0, 0.2694], ["H", 0.1667, 0.1667, 0.2694], ["H", 0.3333, 0.5, 0.2694], ["H", 0.5, 0.8333, 0.2694], ["H", 0.5, 0.3333, 0.2694], ["H", 0.6667, 0.6667, 0.2694], ["H", 0.8333, 0.0, 0.2694], ["H", 0.6667, 0.1667, 0.2694], ["H", 0.8333, 0.5, 0.2694], ["H", 0.0, 0.8333, 0.2694], ["H", 0.0, 0.3333, 0.2694], ["Ti", 0.1662, 0.6848, 0.8722], ["Be", 0.621, 0.668, 0.7834], ["Be", 0.7508, 0.2426, 0.9464], ["Be", 0.1573, 0.1554, 0.6789], ["O", 0.5329, 0.3191, 0.9118], ["O", 0.2293, 0.9835, 0.7497], ["Be", 0.6467, 0.8901, 0.895], ["Be", 0.053, 0.3815, 0.8878], ["Be", 0.2126, 0.4952, 0.841], ["O", 0.857, 0.6666, 0.6664], ["O", 0.515, 0.9103, 0.8224], ["Ti", 0.7348, 0.8297, 0.8303], ["O", 0.6246, 0.2319, 0.821], ["Ti", 0.4353, 0.1431, 0.7492], ["Be", 0.6651, 0.3059, 0.8965], ["Be", 0.3363, 0.8314, 0.6815], ["Be", 0.625, 0.4821, 0.8863], ["O", 0.7516, 0.2458, 0.9122], ["O", 0.4751, 0.979, 0.9628], ["Be", 0.2683, 0.1424, 0.9316], ["Be", 0.9317, 0.8411, 0.9471], ["O", 0.3676, 0.7046, 0.6656], ["Be", 0.3913, 0.2968, 0.8907], ["O", 0.346, 0.4524, 0.7156], ["O", 0.8173, 0.5787, 0.7585], ["O", 0.2851, 0.0136, 0.9184], ["O", 0.3622, 0.1711, 0.9627], ["O", 0.7851, 0.995, 0.9128], ["Be", 0.5297, 0.7258, 0.679], ["Be", 0.2381, 0.0774, 0.836], ["O", 0.4707, 0.4658, 0.8725], ["Be", 0.652, 0.2353, 0.7848], ["Be", 0.435, 0.9498, 0.7975], ["Be", 0.3442, 0.7715, 0.7483], ["O", 0.5197, 0.6724, 0.8101], ["Be", 0.692, 0.597, 0.9421], ["Be", 0.7243, 0.3844, 0.8357], ["O", 0.0384, 0.7443, 0.7174], ["O", 0.9887, 0.269, 0.7434], ["O", 0.1671, 0.8122, 0.6651], ["O", 0.6625, 0.3112, 0.9632], ["O", 0.147, 0.4413, 0.9162], ["O", 0.382, 0.6561, 0.7564], ["O", 0.6972, 0.4053, 0.8687], ["Be", 0.8778, 0.3153, 0.6806], ["O", 0.8, 0.0208, 0.8345], ["O", 0.6301, 0.0328, 0.8749], ["Be", 0.177, 0.6614, 0.7973], ["O", 0.9759, 0.4632, 0.6649], ["O", 0.8016, 0.7431, 0.7181], ["O", 0.6593, 0.467, 0.7102], ["Be", 0.4629, 0.2037, 0.8244], ["Be", 0.0178, 0.7306, 0.6827], ["Be", 0.2073, 0.9162, 0.7862], ["Be", 0.8733, 0.502, 0.7789], ["O", 0.5769, 0.3221, 0.7664], ["O", 0.1476, 0.1606, 0.7149], ["Be", 0.1951, 0.3402, 0.9297], ["O", 0.8262, 0.6896, 0.9631], ["Be", 0.5291, 0.3259, 0.948], ["Be", 0.4581, 0.597, 0.7337], ["O", 0.2602, 0.2557, 0.9127], ["Be", 0.8398, 0.0202, 0.6787], ["O", 0.0376, 0.8378, 0.7946], ["Be", 0.9396, 0.896, 0.781], ["O", 0.6817, 0.8564, 0.6633], ["O", 0.185, 0.8667, 0.9636], ["O", 0.7911, 0.3032, 0.7093], ["O", 0.7274, 0.6123, 0.9077], ["Ti", 0.9613, 0.7007, 0.8284], ["O", 0.4962, 0.8318, 0.912], ["Be", 0.8922, 0.7095, 0.8958], ["O", 0.5425, 0.5352, 0.7623], ["Ti", 0.0239, 0.1804, 0.8437], ["O", 0.9908, 0.262, 0.8098], ["O", 0.1775, 0.3141, 0.9634], ["O", 0.6203, 0.2886, 0.6639], ["O", 0.4606, 0.9913, 0.6648], ["Be", 0.2742, 0.3039, 0.7288], ["O", 0.3193, 0.8305, 0.7177], ["O", 0.0006, 0.0312, 0.6639], ["O", 0.8355, 0.5152, 0.8157], ["O", 0.3445, 0.6811, 0.9616], ["Be", 0.1439, 0.5645, 0.9365], ["O", 0.1444, 0.7169, 0.8286], ["O", 0.0426, 0.5599, 0.7765], ["O", 0.9496, 0.2203, 0.8788], ["Be", 0.4598, 0.1398, 0.6763], ["O", 0.3144, 0.1497, 0.6644], ["Be", 0.7897, 0.1315, 0.8954], ["O", 0.9871, 0.6818, 0.8717], ["Be", 0.3232, 0.0256, 0.8837], ["O", 0.2024, 0.3256, 0.664], ["Be", 0.1913, 0.85, 0.7274], ["Be", 0.4719, 0.7573, 0.8357], ["Be", 0.4843, 0.8227, 0.9473], ["Be", 0.7295, 0.8347, 0.7171], ["Ti", 0.0317, 0.3794, 0.779], ["Be", 0.1601, 0.088, 0.7477], ["Be", 0.3431, 0.9967, 0.9516], ["O", 0.562, 0.7318, 0.713], ["Be", 0.4672, 0.615, 0.8718], ["Be", 0.4584, 0.3682, 0.7791], ["O", 0.3575, 0.1622, 0.8633], ["O", 0.0068, 0.0298, 0.7612], ["Be", 0.4727, 0.9196, 0.8871], ["O", 0.0834, 0.4901, 0.8617], ["O", 0.0883, 0.0559, 0.8391], ["O", 0.6527, 0.8551, 0.9632], ["O", 0.9968, 0.826, 0.9182], ["Be", 0.6506, 0.0289, 0.84], ["O", 0.3469, 0.6391, 0.8567], ["O", 0.6043, 0.7707, 0.8652], ["Be", 0.965, 0.1027, 0.7342], ["O", 0.8286, 0.0039, 0.7139], ["Be", 0.3437, 0.4461, 0.6812], ["O", 0.3237, 0.0451, 0.8103], ["O", 0.4404, 0.3388, 0.8151], ["O", 0.4938, 0.1757, 0.7112], ["O", 0.0208, 0.5107, 0.9616], ["O", 0.7715, 0.8029, 0.7886], ["O", 0.3178, 0.2492, 0.758], ["Be", 0.8967, 0.6969, 0.7352], ["Be", 0.7405, 0.615, 0.6952], ["O", 0.5319, 0.07, 0.7718], ["O", 0.547, 0.4845, 0.9609], ["Be", 0.7964, 0.9994, 0.9475], ["Be", 0.8462, 0.2818, 0.7388], ["O", 0.8443, 0.1661, 0.664], ["O", 0.1605, 0.6967, 0.9152], ["O", 0.2176, 0.348, 0.8458], ["O", 0.2917, 0.8162, 0.7802], ["Be", 0.3756, 0.3797, 0.8416], ["Be", 0.6585, 0.4857, 0.7464], ["Be", 0.6605, 0.3284, 0.7], ["O", 0.2252, 0.5328, 0.8041], ["Be", 0.1366, 0.8228, 0.9276], ["O", 0.8461, 0.7716, 0.8469], ["O", 0.493, 0.5421, 0.6641], ["O", 0.3308, 0.8941, 0.873], ["Be", 0.3769, 0.6103, 0.7892], ["O", 0.9553, 0.9814, 0.9628], ["O", 0.8128, 0.1527, 0.9634], ["O", 0.8184, 0.3233, 0.7721]]}, "definitions": "The barrier for holes is the channel's valence edge less the insulator's, and that for electrons is the insulator's conduction edge less the channel's. By our own rule, the glass's valence edge passes over one filled level for every 20 anions, which in oxides usually puts it 0.2 to 0.7 eV under the highest, and with nitrogen can put it further. Its conduction edge passes over up to as many empty levels that are spread over fewer than ten atoms.", "run_times": ["r²SCAN and HSE06 on the channel's crystal (8 atoms): 8 s on 16 vCPUs (Intel Xeon).", "melt, quench and vibrations of the glass with PET-MAD, 6 runs (143 atoms): 4,485 to 5,767 s each on 4 vCPUs (AMD EPYC).", "r²SCAN relaxation of the glass in the DFT code, 6 runs (143 atoms): 129 to 551 s each on 16 vCPUs (AMD EPYC, Intel Xeon).", "levels of the glass in the DFT code, once with HSE06 and twice with dielectric-dependent PBE0, 6 runs (143 atoms): 207 to 788 s each on 16 vCPUs (AMD EPYC, Intel Xeon).", "melt and quench of the insulator on the channel with PET-MAD, 10 runs (312 atoms): 1,276 to 2,235 s each on 16 vCPUs (AMD EPYC, Intel Xeon).", "r²SCAN relaxation of the stack in the DFT code, 10 runs (408 atoms): 140 to 283 s each on 16 vCPUs (AMD EPYC, Intel Xeon)."]}